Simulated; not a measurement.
{"formula": "C12H4N2S2", "space_group": "P-1", "property": "relaxed structure and formation energy", "method": {"name": "r²SCAN+rVV10", "program": "dft", "known_error": "On molecular and organic crystals with hydrogen in our tests, none with a Hubbard U, it put 14 formation energies 0.1 eV per atom below their measured enthalpies, and made volumes 5% too small, on average. Its competing phases and elements may have used any of our builds. Put on one zero, their energies agreed within 0.13 meV per atom in nine of ten, but about one magnetic run in fifty ended in another state."}, "notes": ["The hull is built from a list of measured and predicted phases of these elements, in the same method. Most of those were relaxed by a learned potential and then loosely by DFT, which in a few left the potential's cell as it was.", "The formation energy leaves out zero-point energy, which matters with so much hydrogen.", "The cohesive energy is relative to free atoms, and not to free molecules.", "An organic compound can lie far above the hull and still keep, since its bonds change only over high barriers.", "The groups are judged by their atoms' distances, and leave out bonds to metals.", "A label such as C1 counts that element's sites, in the structure's order.", "The formation energy is relative to graphite, H₂ molecules, N₂ molecules and orthorhombic S₈.", "Our list of phases has no other structure of this formula, so none was compared."], "caution": "Some of these results are doubtful; see the notes after them.", "values": {"formation_energy_eV_per_atom": 0.266, "energy_above_hull_meV_per_atom": 380, "cohesive_energy_eV_per_atom": 5.61, "band_gap_eV": 0.46, "gap_is_direct": true, "least_direct_gap_eV": 0.46, "density_g_per_cm3": 1.67, "volume_Å3_per_atom": 11.98, "magnetic_order": "none", "covalent_groups_of_non_metals_per_formula_unit": {"C12H4N2S2": 1}, "dimensions_of_bonding": 0, "is_polar": false, "nearest_neighbours_Å": {"C–H": 1.08, "C–N": 1.16, "C–C": 1.37, "C–S": 1.69}, "neighbours": {"C1 and C3": "1 N at 1.16 Å and 1 C at 1.42 Å (N–C–C 178°)", "C2, C6 and C8": "3 C at 1.37 to 1.46 Å", "C4": "3 C (1 at 1.37 and 2 at 1.46 Å)", "C5 and C9": "1 H at 1.08 Å and 2 C at 1.37 to 1.41 Å (C–C–C 111°)", "C7 and C12": "1 H at 1.08 Å, 1 C at 1.37 Å and 1 S at 1.72 Å (C–C–S 112°)", "C10 and C11": "2 C at 1.40 to 1.44 Å (109° apart) and 1 S at 1.69 Å", "H1, H2, H3 and H4": "1 C at 1.08 Å", "N1 and N2": "1 C at 1.16 Å", "S1 and S2": "2 C at 1.69 to 1.72 Å (92° apart)"}, "lowest_mixture_of_other_formulas": [{"formula": "C", "share_of_atoms": 0.58}, {"formula": "(NH4)2S5", "space_group": "P2_1/c", "share_of_atoms": 0.3, "formation_energy_eV_per_atom": -0.3, "structure_is_from": "the Materials Project"}, {"formula": "C3H6N6", "space_group": "P2_1/c", "share_of_atoms": 0.1, "formation_energy_eV_per_atom": -0.23}, {"formula": "N2", "space_group": "P4_2/mnm", "share_of_atoms": 0.02, "formation_energy_eV_per_atom": -0.047, "structure_is_from": "the Materials Project"}], "energy_above_that_mixture_meV_per_atom": 380}, "measured": ["Measured at 150 K: a = 3.825 Å, b = 7.828 Å, c = 17.084 Å, α = 99.95°, β = 95.70° and γ = 94.81° (Crystal Structure Report Archive 806, 1999; COD 1519234). The relaxed volume is 3.9% smaller. In the measured cell, the relaxed fractional coordinates put every atom but H within 0.09 Å of its measured place, and every H within 0.21 Å. A measured place of H is often rough, above all where it was found with X-rays, which hardly see H and put it too near the atom that it is bonded to.", "Measured: volume 12.47 Å³/atom (150 K, diffraction)."], "structure": {"cell": {"a": 3.757, "b": 7.729, "c": 16.859, "alpha": 98.76, "beta": 94.82, "gamma": 95.57}, "sites": [["C", "2i", 0.0171, 0.3092, 0.1457], ["C", "2i", 0.044, 0.6246, 0.7741], ["C", "2i", 0.0743, 0.2772, 0.2855], ["C", "2i", 0.1878, 0.4687, 0.7544], ["C", "2i", 0.2029, 0.4167, 0.5932], ["C", "2i", 0.2419, 0.384, 0.6736], ["C", "2i", 0.2886, 0.2773, 0.5404], ["C", "2i", 0.2982, 0.3515, 0.8096], ["C", "2i", 0.3261, 0.3449, 0.8933], ["C", "2i", 0.3623, 0.2204, 0.6798], ["C", "2i", 0.4001, 0.2013, 0.7639], ["C", "2i", 0.4497, 0.1914, 0.9092], ["H", "2i", 0.1197, 0.5357, 0.5746], ["H", "2i", 0.2585, 0.4451, 0.9399], ["H", "2i", 0.285, 0.2619, 0.4755], ["H", "2i", 0.4995, 0.1502, 0.9671], ["N", "2i", 0.0758, 0.2539, 0.0809], ["N", "2i", 0.1806, 0.1968, 0.3333], ["S", "2i", 0.4156, 0.1079, 0.5884], ["S", "2i", 0.4702, 0.9437, 0.1769]], "relaxed_in": "r²SCAN+rVV10", "before_relaxation": {"source": "a measured one from the Crystallography Open Database", "space_group": "P-1", "cell": {"a": 3.825, "b": 7.828, "c": 17.084, "alpha": 99.95, "beta": 95.7, "gamma": 94.81}, "sites": [["C", "2i", 0.0229, 0.3046, 0.1455], ["C", "2i", 0.0335, 0.6251, 0.7736], ["C", "2i", 0.0852, 0.279, 0.2861], ["C", "2i", 0.1727, 0.4707, 0.7541], ["C", "2i", 0.1876, 0.412, 0.5936], ["C", "2i", 0.227, 0.3826, 0.6735], ["C", "2i", 0.2772, 0.2723, 0.5422], ["C", "2i", 0.2846, 0.3556, 0.8096], ["C", "2i", 0.3131, 0.3504, 0.8931], ["C", "2i", 0.3497, 0.223, 0.6801], ["C", "2i", 0.3884, 0.2065, 0.7644], ["C", "2i", 0.4352, 0.1989, 0.9079], ["H", "2i", 0.115, 0.514, 0.58], ["H", "2i", 0.263, 0.442, 0.9337], ["H", "2i", 0.282, 0.269, 0.4861], ["H", "2i", 0.487, 0.157, 0.9598], ["N", "2i", 0.0751, 0.2468, 0.0819], ["N", "2i", 0.1898, 0.2014, 0.3336], ["S", "2i", 0.4087, 0.1074, 0.5899], ["S", "2i", 0.4819, 0.937, 0.1778]]}}, "notes_on_the_results": {"notes": ["DFT reaches this structure both by itself and after a learned potential has taken the relaxation's first steps. No distortion of lower symmetry was looked for, except any that an order of spins or orbitals brings, so the crystal may be unstable against one.", "With a gap as narrow as this crystal's, r²SCAN+rVV10 can put the wrong valley lowest, as it does in Ge.", "The strongest bonds, judged by their lengths, form separate C₁₂H₄N₂S₂ groups, and the shortest contact between those is H–N at 2.36 Å. Between atoms other than H it is C–C at 3.30 Å.", "No moments survive from a start with parallel spins.", "The band gap is direct, at Γ. The conduction bands are as low at the zone-boundary point k = (0, 0, 0.5), to within 0.01 eV. Here k is in the reciprocal axes of the conventional cell.", "In r²SCAN+rVV10, a gap as narrow as this crystal's is often half the real one, or less."]}, "run_times": {"relaxation_and_ground_state": ["The learned potential PET-MAD, first guess at the structure, which DFT may not use (40 atoms): 28 s on 4 vCPUs (AMD EPYC).", "r²SCAN+rVV10 single point, 2 runs (40 atoms, spin-polarised): 12 s (24 k-points) and 21 s (20 k-points) on 16 vCPUs (AMD EPYC).", "r²SCAN+rVV10 relaxation, 5 runs (40 atoms): from 15 s (42 k-points, 2 steps) to 63 s (40 k-points, 14 steps) on 16 vCPUs, summing to 2.5 min.", "r²SCAN+rVV10 single point with band energies, 2 runs (40 atoms, 48 k-points): 13 s (bands at 23 k-points) and 24 s (bands at 166 k-points) on 16 vCPUs (AMD EPYC).", "Together these used 61 vCPU-minutes."]}}